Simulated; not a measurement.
{"property": "capture of carriers at a defect's level", "host": "wurtzite GaN", "formula": "GaN", "space_group": "P6_3mc", "defect": "Be on a site of Ga next to a vacancy of Ga", "symbol": "Be_Ga–v_Ga", "level": "(+1/0)", "method": "Every value is calculated by DFT, and not measured, in our plane-wave PAW DFT code. Each is under its method's name: the screened hybrid HSE06; DD-r²SCAN, which is r²SCAN with a share of 1/ε∞ = 0.184 of unscreened exact exchange; the middle-range hybrid HISS; or plain r²SCAN, whose gap is too narrow. The cell has 156 sites, on r²SCAN's lattice, with one mean-value k-point and smooth cutoffs centred on 480 eV (HSE06 and HISS) and 510 eV (DD-r²SCAN and r²SCAN). Each charge's start came from a search of many sites, shapes and spins in r²SCAN and HSE06, on an earlier build. HSE06 relaxed those starts. To find two states that a downhill path joins, one charge's structure is then given the other charge and relaxed. Each method relaxed both states at those spins, and followed each along the line through the minima, with closed shells kept unpolarised. Lower electronic states were searched for at both minima's structures, and not at the other points. The points take a looser SCF tolerance than the default, which moved a test's energy by under 0.2 meV. Where the carrier leaves its orbital on the defect, the difference of the two curves is extended as a straight line. Levels have Kumagai and Oba's correction (Phys. Rev. B 89, 195205), and count from that method's own band edges. The ions beyond the cell are added, as a second vibration that a point charge displaces, to the relaxation energies, Huang–Rhys factors, light, barriers and cross-sections. Cross-sections follow Alkauskas, Yan and Van de Walle (Phys. Rev. B 90, 075202), on each method's anharmonic curves. All take HSE06's electron–phonon coupling with the bands within 26 meV of the edge, uncorrected for the cell's charge, and a point charge's Sommerfeld factor at HSE06's harmonic mean mass. That analysis is by our own code. There is no spin–orbit coupling, dispersion term, vibrational entropy or narrowing of the gap by vibrations.", "lab_check": {"result": "This kind missed most of the marks that were set before it was compared with measurements. Only its levels passed. The figures are HSE06's, mostly for Si, Ge and GaN, and no gate oxide or silicon nitride was checked.", "levels": "Passed in HSE06 and DD-r²SCAN, and missed in the other two. 55 of 57 were found, and missed by 0.13 eV on average (10% of the gap), and by up to 0.67. DD-r²SCAN's missed by 0.13, HISS's by 0.18 and r²SCAN's by 0.28. Differences within a host missed by 0.14 eV, which is 90% of their mean size, though those over 0.2 eV had the right sign in 93% of pairs. The only three in oxides (Ga₂O₃ and ZnO) were all about 0.4 eV too shallow (34 to 71% of their depth). HSE06's gaps of GaN and AlN are 8% too narrow, and the other hybrids' 5 to 16% too wide. Oxides' gaps may be further off.", "relaxation_energies": "Missed. 20 were too large by 0.17 eV on average (53% of the measured mean), as an offset and not a factor, and the other hybrids' were larger still. In GaN about 0.07 eV of that comes from how the measured ones are defined. Changes within a host were good to 28%, and those over 0.1 eV had the right sign in 96% of pairs. Ten phonon energies were 37% too low, largely as they leave out the ions beyond the cell.", "light": "Missed. All 16 energies were too low, by 0.45 eV on average (17%; DD-r²SCAN's missed by 12% and HISS's by 11%) and by up to 1.3 in ZnO, though changes over 0.2 eV within a host all had the right sign. Ten widths in GaN were within 11% on average, but their order was unreliable.", "cross_sections": "Missed badly. 30 of 44 got a value. The 16 that release under three times their relaxation energy were off by a median factor of 10, and by up to 10⁵. The other 14 were off by a median factor of about 6,000, and by up to 10¹⁰ or more, nearly all too low, as were all 7 at attractive centres.", "barriers": "Missed. The cross-sections' own had a value for only 11, which missed by 0.02 eV on average, or as much as their size. Of the 16 classical barriers on the curves, 8 were under 0.1 eV, and the rest were 0.12 to 2.3 eV. So a high barrier or a small cross-section here doesn't show that the real capture is slow."}, "known_error": "A random sample, of 69 levels of 25 defects, was repeated in HSE06 in a cell about twice as large, at one k-point. In gaps over 2 eV the levels moved by 0.3% of the gap on average, the relaxation energies by 1.5% of their mean and the barriers by 5% of theirs. In narrower gaps those were 1.3%, 7% and 27%, the last mostly in a few cases. Cross-sections typically moved under twofold, but at worst by over 10⁵ (in Ge). By the later, fuller set of those repeats, about one in nine distances between the minima, and one in seven Huang–Rhys factors, moved by 10% or more. Searching 26 crossings in all coordinates changed their barriers by about 20% of their mean, and lowered 5 by over 0.1 eV. In a small cell, VASP's HSE06 repeated 172 sums of the two relaxation energies to 0.3% of their mean in the wider gaps, and to 0.5% in the narrower. In one more it ended in another electronic state, and was 55% higher. A barrier that rests on an extended curve is rough. Searching 61 defects again, with three times the random moves, found a lower state at 7 of their 183 stable charges (4%).", "definitions": "Q is the mass-weighted distance along the straight line from the higher charge's minimum (x = 0) to the lower's (x = 1). A charge's relaxation energy is its energy at the other's structure above its own minimum. Its phonon energy is from the cell's curvature along Q about that minimum, and its Huang–Rhys factor counts the phonons in its relaxation. A barrier on the curves is the least classical energy at which the two states meet, with the carrier at its band's edge. Tunnelling or a crossing off the line can make a real activation energy far lower, and a repulsive centre's field adds to it. Marcus's is (released − λ)²/4λ, for the mean relaxation energy λ, where the two are within twofold. A capture is inverted if it releases more than the final charge's relaxation energy. Light's energies are vertical ones, between the level and that band's edge. They're given where they lie in the gap and both charges keep the carrier on the defect, and don't show that it glows. A width is at half height, for a Gaussian. It takes one vibration along the line for all those in the cell, and so is narrower than they would give wherever soft and stiff ones both take part. A cross-section is for direct capture by many phonons alone, into one final structure, and is the coefficient over √(3kT/m), with the density-of-states mass. It leaves out capture through excited or hydrogen-like states, other vibrations, Auger capture and light, so a real one can be far larger. The carrier is taken to be in its band, though many oxides trap holes by themselves. A host's atom between the sites, with an empty site beside it, has sometimes just swung aside by about 1 Å, with its bonds whole. A small v is a vacancy.", "notes_with_values_in_HSE06_unless_they_name_another_method": ["Some of these results are doubtful; see the notes after them."], "band_gap_eV": {"HSE06": 3.21, "DD-r²SCAN": 3.69, "HISS": 4.06, "r²SCAN": 2.36}, "level_above_valence_band_eV": {"HSE06": 1.71, "DD-r²SCAN": 2.01, "HISS": 2.19, "r²SCAN": 1.18}, "distance_between_the_minima_u½Å": {"HSE06": 1.63, "DD-r²SCAN": 1.62, "HISS": 1.63, "r²SCAN": 1.55}, "longest_move_of_an_atom_Å": {"HSE06": 0.12, "DD-r²SCAN": 0.12, "HISS": 0.13, "r²SCAN": 0.12}, "part_of_each_relaxation_energy_from_ions_beyond_the_cell_eV": 0.14, "states": [{"charge": 1, "net_spin_μB": 1, "structure_in_HSE06": "One N lies between the sites, with 1 N at 1.23 Å and 2 Ga at 2.09 to 2.10 Å. One N lies between the sites, with 1 N at 1.23 Å and 2 Ga at 2.09 to 2.10 Å. One Be lies on a 4-fold site of Ga, with 4 N at 1.76 to 1.83 Å. A 4-fold site of N is empty, 1.09 Å from the N, 2.26 Å from the N and 3.79 Å from the Be. A 4-fold site of Ga is empty, 1.70 Å from the N, 1.70 Å from the N and 3.25 Å from the Be. A 4-fold site of N is empty, 2.25 Å from the N, 1.08 Å from the N and 4.97 Å from the Be.", "relaxation_energy_eV": {"HSE06": 0.68, "DD-r²SCAN": 0.7, "HISS": 0.78, "r²SCAN": 0.55}, "phonon_energy_meV": {"HSE06": 41, "DD-r²SCAN": 42, "HISS": 44, "r²SCAN": 39}, "Huang_Rhys_factor": {"HSE06": 15.0, "DD-r²SCAN": 15.0, "HISS": 16.0, "r²SCAN": 12.0}}, {"charge": 0, "net_spin_μB": 0, "structure_in_HSE06": "One N lies between the sites, with 1 N at 1.23 Å and 2 Ga at 2.08 to 2.09 Å. One N lies between the sites, with 1 N at 1.23 Å and 2 Ga at 2.09 Å. One Be lies on a 4-fold site of Ga, with 4 N at 1.67 to 1.90 Å. A 4-fold site of N is empty, 1.09 Å from the N, 2.26 Å from the N and 3.75 Å from the Be. A 4-fold site of Ga is empty, 1.70 Å from the N, 1.71 Å from the N and 3.17 Å from the Be. A 4-fold site of N is empty, 2.25 Å from the N, 1.08 Å from the N and 4.88 Å from the Be.", "relaxation_energy_eV": {"HSE06": 0.7, "DD-r²SCAN": 0.72, "HISS": 0.78, "r²SCAN": 0.57}, "phonon_energy_meV": {"HSE06": 43, "DD-r²SCAN": 44, "HISS": 46, "r²SCAN": 41}, "Huang_Rhys_factor": {"HSE06": 15.0, "DD-r²SCAN": 15.0, "HISS": 15.0, "r²SCAN": 12.0}}], "electron_capture": {"reaction": "Be_Ga–v_Ga(+1) + e⁻ → Be_Ga–v_Ga(0)", "centre": "attractive", "energy_released_eV": {"HSE06": 1.5, "DD-r²SCAN": 1.68, "HISS": 1.87, "r²SCAN": 1.19}, "Marcus's_barrier_eV": {"HSE06": 0.24, "DD-r²SCAN": 0.33, "HISS": 0.39, "r²SCAN": 0.17}, "emitted_light_eV": {"HSE06": 0.81, "DD-r²SCAN": 0.96, "HISS": 1.1, "r²SCAN": 0.62}, "its_width_at_0_K_eV": {"HSE06": 0.44, "DD-r²SCAN": 0.45, "HISS": 0.47, "r²SCAN": 0.39}, "absorbed_light_that_frees_the_carrier_eV": {"HSE06": 2.18, "DD-r²SCAN": 2.39, "HISS": 2.65, "r²SCAN": 1.74}, "doubts_on_the_cross_section": "An attractive centre often captures much faster through its hydrogen-like states.", "direct_multiphonon_cross_section_at_300_K_cm²": {"HSE06": 1.4e-18, "DD-r²SCAN": 2e-19, "HISS": 6e-20, "r²SCAN": 5.1e-18}, "its_range_among_the_hybrids_in_decades": 1.4, "in_HSE06": {"coupling_eV_per_u½Å": 0.0033, "coupling_taken_at": "Be_Ga–v_Ga(0)", "Sommerfeld_factor_at_300_K": 7.4, "coefficient_at_300_K_cm³_per_s": 3.7e-11, "cross_section_cm²": {"150 K": 1.1e-18, "450 K": 2.5e-18}, "its_activation_energy_near_300_K_eV": 0.03}}, "hole_capture": {"reaction": "Be_Ga–v_Ga(0) + h⁺ → Be_Ga–v_Ga(+1)", "centre": "neutral", "energy_released_eV": {"HSE06": 1.71, "DD-r²SCAN": 2.01, "HISS": 2.19, "r²SCAN": 1.18}, "barrier_rests_on_an_extended_curve_in": "HSE06, DD-r²SCAN, HISS and r²SCAN", "barrier_on_the_curves_eV": {"HSE06": "0.4 to 0.6, by where the extension begins"}, "Marcus's_barrier_eV": {"HSE06": 0.38, "DD-r²SCAN": 0.59, "HISS": 0.64, "r²SCAN": 0.17}, "emitted_light_eV": {"HSE06": 1.03, "DD-r²SCAN": 1.31, "HISS": 1.41, "r²SCAN": 0.62}, "its_width_at_0_K_eV": {"HSE06": 0.43, "DD-r²SCAN": 0.44, "HISS": 0.48, "r²SCAN": 0.38}, "absorbed_light_that_frees_the_carrier_eV": {"HSE06": 2.41, "DD-r²SCAN": 2.73, "HISS": 2.96, "r²SCAN": 1.75}, "doubts_on_the_cross_section": "The coupling is that of one of several orbitals of nearly the same energy, so the carrier's own may differ.", "direct_multiphonon_cross_section_at_300_K_cm²": {"DD-r²SCAN": 2.7e-20, "HISS": 1.1e-20, "r²SCAN": 9.7e-17}, "its_range_among_the_hybrids_in_decades": 0.4, "in_HSE06": {"coupling_eV_per_u½Å": 0.027, "coupling_taken_at": "Be_Ga–v_Ga(+1)", "Sommerfeld_factor_at_300_K": 1.0}}, "agreement_between_methods": {"the_level_lies": {"in the gap's upper half": "HSE06, DD-r²SCAN and HISS", "in the gap's lower half": "r²SCAN"}, "the_lower_barrier_on_the_curves_is": {"the electron's": "DD-r²SCAN and HISS", "neither, within 0.05 eV or both too high": "r²SCAN"}, "the_electron's_capture_is": {"inverted": "HSE06, DD-r²SCAN, HISS and r²SCAN"}, "the_hole's_capture_is": {"inverted": "HSE06, DD-r²SCAN, HISS and r²SCAN"}, "range_of_λ_among_the_hybrids_as_percent_of_its_mean": 12}, "atoms_in_HSE06": {"orbital_that_takes_the_carrier": "By Löwdin's projections at x = 0.5 and one k-point, which can make like atoms differ, it has 73% on N3 (mostly p), and 3% on the half of the atoms that is furthest from the defect.", "bonds_and_near_distances_that_change_most_Å_from_+1_to_0": ["N3–N1 3.502 → 3.396", "N3–N2 3.554 → 3.453", "Ga8–N3 1.941 → 1.849", "N3–Be1 1.762 → 1.675", "N3–Ga7 1.925 → 1.847", "N6–Be1 1.833 → 1.896", "N4–Be1 1.802 → 1.862", "Ga8–N8 1.944 → 1.998", "N7–N2 3.253 → 3.297"], "shortest_distances_between_a_vacancy's_neighbours_Å": ["N–N 1.23 → 1.23 (3.18 in the perfect crystal)", "N–N 3.25 → 3.30 (3.18 in the perfect crystal)", "N–N 3.25 → 3.30 (3.18 in the perfect crystal)", "N–N 3.46 → 3.42 (3.18 in the perfect crystal)", "N–N 3.50 → 3.40 (3.18 in the perfect crystal)", "N–N 3.55 → 3.45 (3.18 in the perfect crystal)"], "columns": "atom | place at x = 0, in Å from the defect's middle | move to x = 1, in Å | moments at x = 0 and 1, in μB | Bader charges likewise", "nearest_atoms": ["Be1 | -1.99 -2.71 0.55 | -0.02 0.10 -0.06 | 0.02 0.00 | 1.72 1.72", "N1 | 1.05 0.21 -0.41 | 0.01 0.01 0.00 | 0.00 0.00 | -0.58 -0.58", "N2 | 0.44 1.28 -0.41 | 0.01 0.01 0.00 | 0.00 0.00 | -0.59 -0.58", "N3 | -2.18 -1.12 -0.17 | 0.10 0.06 0.03 | 0.77 0.00 | -1.32 -1.82", "N4 | -1.96 -2.67 2.35 | -0.01 0.01 0.00 | 0.00 0.00 | -1.80 -1.78", "N5 | -3.46 -3.54 -0.09 | -0.02 -0.03 0.00 | 0.04 0.00 | -1.77 -1.78", "N6 | -0.48 -3.54 -0.10 | 0.00 -0.01 -0.01 | 0.00 0.00 | -1.75 -1.72", "N7 | -0.37 0.10 2.51 | 0.02 0.01 0.05 | 0.02 0.00 | -1.65 -1.66", "Ga1 | 1.15 -0.77 -2.25 | -0.02 0.00 0.01 | 0.00 0.00 | 1.66 1.66", "Ga2 | -0.36 1.85 -2.26 | -0.01 -0.01 0.00 | 0.00 0.00 | 1.66 1.66", "Ga3 | 2.91 0.26 0.57 | 0.00 0.00 0.00 | 0.00 0.00 | 1.65 1.64", "Ga4 | 1.41 2.86 0.57 | 0.00 0.00 0.00 | 0.00 0.00 | 1.65 1.64", "Ga5 | 1.14 -3.00 0.64 | -0.02 0.01 -0.01 | 0.00 0.00 | 1.59 1.59", "Ga6 | -2.27 3.01 0.66 | 0.00 -0.01 -0.01 | 0.00 0.00 | 1.60 1.60", "N8 | -0.46 0.04 -2.84 | -0.01 0.00 -0.01 | 0.01 0.00 | -1.68 -1.68", "Ga7 | -3.54 0.04 0.55 | 0.08 -0.06 -0.04 | 0.03 0.00 | 1.70 1.67", "Ga8 | -2.00 -0.88 -2.09 | -0.01 -0.01 0.11 | 0.03 0.00 | 1.69 1.67"]}, "curves_in_HSE06": {"columns": "x | Q in u½Å | the cell's energy in eV above its own minimum, of Be_Ga–v_Ga(+1) | of Be_Ga–v_Ga(0). Brackets mark a point that the curve leaves out, as one charge's electrons are changing their state there or before it, and a dash one that wasn't obtained.", "points": ["-2.27 | -3.70 | 2.584 | (4.772)", "-1.64 | -2.68 | 1.389 | 3.327", "-1.06 | -1.73 | 0.593 | 2.154", "-0.51 | -0.83 | 0.138 | 1.219", "0.00 | 0.00 | 0.000 | 0.554", "0.25 | 0.41 | 0.034 | 0.315", "0.50 | 0.82 | 0.135 | 0.142", "0.75 | 1.22 | 0.303 | 0.036", "1.00 | 1.63 | 0.534 | 0.000", "1.50 | 2.44 | (1.127) | 0.145", "2.01 | 3.27 | (1.774) | 0.605", "2.52 | 4.11 | – | 1.403", "3.06 | 5.00 | – | 2.601"]}, "host_crystal": {"primitive_cell_Å": ["3.1839 0.0000 0.0000", "-1.5920 2.7574 0.0000", "0.0000 0.0000 5.1846"], "supercell_matrix": [[3, -1, 1], [-2, -3, 2], [1, -2, -2]], "nearest_image_Å": 12.6, "means_over_directions_in_r²SCAN": {"optical_permittivity": 5.43, "static_permittivity": 9.95, "mean_longitudinal_optical_phonon_meV": 91}, "masses_of_one_band_and_valley_in_HSE06": {"electron": {"density_of_states": 0.2, "harmonic_mean": 0.2}, "hole": {"density_of_states": 1.4, "harmonic_mean": 0.51}}}, "notes_on_the_results": {"notes_with_values_in_HSE06_unless_they_name_another_method": ["The search for starts, in HSE06 or r²SCAN, met a state well under its own lowest Be_Ga–v_Ga(+1), at this charge or another, in which the host had rearranged further or another defect had formed. That state wasn't taken as a start.", "This Be_Ga–v_Ga(0) lies 1.11 eV above the lowest that was found at that charge, and so is metastable. The level between the two charges' lowest states is at 0.60 eV from the valence band's edge.", "The search for starts, in HSE06 or r²SCAN, met a state a little under its own lowest Be_Ga–v_Ga(0), at this charge or another, in which the host had rearranged further or another defect had formed. That state wasn't taken as a start.", "At the other charge's structure Be_Ga–v_Ga(0) has a lower electronic state than the one whose values are given: by 0.07 eV in r²SCAN (net spin 0 μB).", "In HSE06 the range of the hole's barrier includes an extension from a point at which two orbitals seem to mix, which tends to be too high."]}, "run_times": ["HSE06 relaxation and search for lower electronic states in our DFT code, 4 runs (155 atoms): 22 to 35 s each on one H100.", "HSE06 in our DFT code: both charges' relaxations, the points of both curves, and the searches for lower electronic states (155 atoms): 165 s on one H100.", "HSE06 relaxation of the perfect supercell, and band edges in the primitive cell, in our DFT code (156 atoms): 19 s on one H200.", "HSE06 electron–phonon couplings with the band edges in our DFT code (155 atoms): 135 s on one H100.", "DD-r²SCAN in our DFT code: both charges' relaxations, the points of both curves, and the searches for lower electronic states (155 atoms): 220 s on one H100.", "DD-r²SCAN relaxation of the perfect supercell, and band edges in the primitive cell, in our DFT code (156 atoms): 17 s on one H200.", "HISS in our DFT code: both charges' relaxations, the points of both curves, and the searches for lower electronic states (155 atoms): 219 s on one H100.", "HISS relaxation of the perfect supercell, and band edges in the primitive cell, in our DFT code (156 atoms): 28 s on one H200.", "r²SCAN in our DFT code: both charges' relaxations, the points of both curves, and the searches for lower electronic states (155 atoms): 1,008 s on 32 vCPUs (AMD EPYC 9755).", "r²SCAN relaxation of the perfect supercell, and band edges in the primitive cell, in our DFT code (156 atoms): 12 s on one H200."]}